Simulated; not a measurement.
{"material": "amorphous La₂Hf₂O₇", "defect": "electrons trapped by the film itself, singly and as a closed-shell pair", "method": "These results are calculated by density functional theory, in the hybrid HSE06 unless a key names another functional. The film is modelled by 6 periodic cells, with no surface, which were chosen from 8 for a low energy and a wide gap. First the learned potential PET-MAD-S 1.6 quenched them from the melt at about 80 K/ps, with springs to keep hot anions from pairing. r²SCAN then aged each by keeping whichever of over 100 local disturbances lowered it, and r²SCAN+rVV10 relaxed it to zero stress. Plain r²SCAN then relaxed its atoms once more. Each site is one cell, with the deepest trap that was found in it at each charge. A pair can lie elsewhere than a single carrier, or switch several bonds, so U needn't be one trap's. Our plane-wave PAW DFT code relaxed each charge at fixed volume and spin, first in r²SCAN (500 eV) from distorted starts and from the neighbouring charges' structures, and then in HSE06 (450 eV) from the best of those, at Γ. Spin–orbit coupling and zero-point motion are left out. Charged cells have Kumagai and Oba's correction, and vertical levels that of Gake et al., both in our own code, with the film's dielectric constants from perturbation theory in r²SCAN, at Γ in one to three of its cells.", "known_error": "In our tests, mostly on vacancies, H and main-group guests in oxides and nitrides, a site's thermodynamic level in HSE06 moved by 0.05 eV in VASP at the same structures (root mean square), by 0.2 in a cell four times as large, and by 0.2 with 60% more starts, which moved a mean of six sites by 0.1. Most hardly moved, and a few by 1 eV or more. Those starts moved HSE06's vertical levels by 0.4 eV, and formation energies in both HSE06 and r²SCAN by 0.2, apart from two sites in Si₃N₄. Where we compared them, HSE06's gaps of such cells lay from about 1.5 eV under measured ones (SiO₂ and AlN) to about 1 over (Nb₂O₅), so whether a level near an edge is in a real film's gap isn't settled.", "check_against_measurements": "In HSE06, eleven vertical levels in amorphous oxides were 0.9 eV from measured absorption, photoemission and detrapping energies (root mean square), which misses our bar of 0.6, though an absorption also has the attraction that these leave out. The error in a change was 1.2 eV, against 2.1 for predicting none. HSE06's thermodynamic levels in two silicate glasses failed against redox potentials in melts: under 80% of pairs were in order, and changes were worse than predicting none. A melt compensates each charge and these cells don't, and the errors follow the defect's charge, by about 1 eV for each unit.", "definitions": "A level is the Fermi level at which two relaxed charges are equal in energy, whatever barrier lies between them. A vertical level keeps the atoms of its first charge, and has no attraction between electron and hole. Each method's edges are its own highest filled and lowest empty levels of the same cell with nothing added. They can be tail states, and they and the film's own traps can lie on the miscoordinated atoms that a fast quench leaves. U is the level at which a charge gains an electron less that at which it loses one. A carrier counts as spread if under about half of it lies in a sphere of 15 atoms' volume. So small a cell can't hold a shallow, hydrogen-like state. A state with no unpaired electron is spin-restricted. Each method has its own state of each charge, which is the lowest that it found, except that one with a spread carrier has to be 0.7 eV lower to count. Charges that weren't tried can be lower, as the film itself can trap further carriers. A bond is any contact within 0.45 Å of the covalent radii's sum that no third atom bridges at over 80°. An atom's spin or share is that in its Voronoi cell.", "charges_tried": ["0", "−1", "−2"], "site": "4 of 6", "the_host_cells_atoms_by_number_of_bonds_in_r2scan": {"Hf": {"5": 1, "6": 17, "7": 2}, "La": {"6": 4, "7": 8, "8": 8}, "O": {"3": 20, "4": 45, "5": 5}}, "structure_before_relaxing_made_from_the_r2scan_host": {"lattice_angstrom": [[12.115, -0.033, -0.214], [-0.045, 11.335, 0.431], [-0.214, 0.438, 11.78]], "positions_angstrom": {"Hf1": [11.78, 10.47, 8.44], "Hf2": [11.48, 3.93, 7.73], "Hf3": [9.58, 3.86, 5.01], "Hf4": [0.79, 9.04, 11.22], "Hf5": [2.85, 4.09, 6.02], "Hf6": [7.45, 6.61, 6.14], "Hf7": [3.9, 0.92, 6.34], "Hf8": [0.33, 4.53, 2.94], "Hf9": [9.49, 1.21, 7.01], "Hf10": [3.72, 2.42, 3.08], "Hf11": [0.78, 6.91, 5.06], "Hf12": [2.95, 10.09, 8.84], "Hf13": [5.0, 4.72, 8.55], "Hf14": [10.8, 7.06, 7.2], "Hf15": [3.25, 10.85, 0.73], "Hf16": [1.59, 2.28, 0.96], "Hf17": [5.7, 8.06, 9.37], "Hf18": [6.61, 2.56, 7.28], "Hf19": [8.45, 10.87, 1.61], "Hf20": [7.06, 6.31, 0.39], "La21": [6.86, 10.0, 6.96], "La22": [9.32, 9.34, 10.6], "La23": [10.02, 10.01, 4.84], "La24": [6.19, 8.54, 3.3], "La25": [4.07, 7.78, 6.28], "La26": [6.25, 0.02, 9.93], "La27": [6.33, 4.81, 3.33], "La28": [10.46, 1.84, 10.33], "La29": [0.29, 1.5, 4.88], "La30": [9.88, 6.97, 2.95], "La31": [3.67, 7.39, 0.85], "La32": [7.24, 1.2, 3.9], "La33": [8.31, 4.99, 9.38], "La34": [9.49, 2.85, 1.51], "La35": [5.47, 3.1, 11.91], "La36": [1.91, 6.31, 9.0], "La37": [11.8, 10.57, 1.74], "La38": [2.81, 10.19, 4.06], "La39": [11.21, 5.88, 11.34], "La40": [2.29, 2.3, 9.07], "O41": [7.58, 1.0, 8.11], "O42": [5.24, 6.16, 1.79], "O43": [2.29, 2.12, 6.02], "O44": [8.21, 2.67, 5.99], "O45": [6.75, 4.71, 7.19], "O46": [4.05, 3.92, 4.35], "O47": [6.97, 4.8, 12.55], "O48": [9.63, 3.07, 8.34], "O49": [9.87, 9.27, 2.55], "O50": [8.52, 11.35, 6.06], "O51": [7.59, 1.73, 12.24], "O52": [6.16, 7.61, 7.41], "O53": [1.59, 9.38, 1.24], "O54": [10.88, 2.55, 6.19], "O55": [3.54, 2.99, 1.12], "O56": [4.48, 3.05, 7.15], "O57": [9.78, 11.3, 12.07], "O58": [3.11, 10.34, 6.75], "O59": [7.2, 10.55, 3.19], "O60": [10.81, 5.15, 6.13], "O61": [11.02, 7.76, 5.17], "O62": [11.36, 5.74, 8.77], "O63": [7.73, 6.93, 2.14], "O64": [3.67, 7.91, 8.76], "O65": [8.89, 6.51, 7.61], "O66": [11.16, 8.19, 11.64], "O67": [5.08, 9.94, 8.79], "O68": [8.05, 8.41, 5.41], "O69": [10.08, 0.16, 8.59], "O70": [0.92, 4.24, 1.02], "O71": [11.79, 10.57, 10.49], "O72": [5.17, 9.45, 5.15], "O73": [1.14, 8.99, 9.14], "O74": [6.03, 5.98, 9.76], "O75": [3.68, 5.57, 7.15], "O76": [4.15, 9.44, 2.09], "O77": [1.37, 4.11, 7.54], "O78": [9.55, 0.65, 2.72], "O79": [3.93, 0.82, 4.26], "O80": [6.22, 3.16, 9.29], "O81": [11.11, 11.31, 6.64], "O82": [1.38, 11.53, 8.6], "O83": [5.44, 8.06, 11.37], "O84": [8.5, 6.93, 11.04], "O85": [0.31, 10.76, 4.24], "O86": [9.7, 4.05, 11.02], "O87": [10.61, 5.0, 1.75], "O88": [2.54, 0.59, 1.94], "O89": [2.93, 9.93, 10.95], "O90": [0.16, 6.55, 3.17], "O91": [1.44, 4.99, 4.81], "O92": [0.82, 7.02, 7.06], "O93": [1.57, 7.12, 11.24], "O94": [8.52, 5.58, 4.7], "O95": [7.6, 9.7, 0.21], "O96": [7.38, 9.25, 9.27], "O97": [3.92, 0.7, 8.39], "O98": [11.09, 3.34, 3.69], "O99": [11.78, 1.6, 0.8], "O100": [5.69, 2.5, 2.6], "O101": [1.88, 1.43, 11.23], "O102": [4.89, 11.77, 0.14], "O103": [10.6, 8.78, 8.16], "O104": [5.83, 6.6, 4.84], "O105": [2.37, 7.94, 4.63], "O106": [1.59, 2.78, 3.08], "O107": [3.48, 4.38, 9.75], "O108": [12.21, 2.99, 9.39], "O109": [5.9, 1.05, 6.05], "O110": [8.31, 3.3, 3.45]}}, "gap_in_hse06_ev": 5.4, "gap_in_r2scan_ev": 4.3, "levels": [{"charges": "0/−1", "above_valence_edge_in_hse06_ev": 4.31, "below_conduction_edge_in_hse06_ev": 1.09, "above_valence_edge_in_r2scan_ev": 3.44}, {"charges": "−1/−2", "above_valence_edge_in_hse06_ev": 4.4, "below_conduction_edge_in_hse06_ev": 1.0, "above_valence_edge_in_r2scan_ev": 3.64}, {"charges": "0/−2", "above_valence_edge_in_hse06_ev": 4.36, "below_conduction_edge_in_hse06_ev": 1.05, "above_valence_edge_in_r2scan_ev": 3.54}], "vertical_levels": [{"from_charge": "−1", "to_charge": "0", "above_valence_edge_in_hse06_ev": 3.46, "below_conduction_edge_in_hse06_ev": 1.94}, {"from_charge": "−2", "to_charge": "−1", "above_valence_edge_in_hse06_ev": 3.75, "below_conduction_edge_in_hse06_ev": 1.66}], "u_by_charge_in_hse06_ev": {"−1": 0.09}, "gained_by_the_glass_itself_in_hse06_ev": 0.75, "gained_by_the_glass_itself_in_r2scan_ev": 0.77, "states_in_hse06": [{"charge": "0", "unpaired_electrons": 0, "lowest_of_the_charges_tried_at_fermi_levels": "below 4.31 eV", "unpaired_electrons_tried_in_either_method": [0], "starts": {"HSE06": 1, "r²SCAN": 3}, "largest_force_ev_per_angstrom": 0.022, "relaxed_positions_of_atoms_that_moved_over_0.15_angstrom": {"Hf1": [11.96, 10.37, 8.25], "Hf2": [11.56, 3.81, 7.59], "Hf4": [1.01, 9.11, 11.22], "Hf6": [7.46, 6.66, 6.29], "Hf7": [3.79, 0.73, 6.24], "Hf11": [0.65, 7.02, 5.11], "Hf12": [3.13, 9.95, 8.77], "Hf13": [5.11, 4.91, 8.54], "Hf15": [3.17, 11.18, 0.44], "Hf16": [1.45, 2.36, 1.06], "Hf17": [5.76, 8.12, 9.56], "Hf20": [7.24, 5.96, 0.19], "La21": [6.82, 10.08, 7.21], "La22": [9.45, 9.38, 10.49], "La23": [9.88, 9.94, 4.91], "La24": [6.0, 8.69, 2.1], "La25": [4.24, 7.75, 5.9], "La26": [6.35, 0.31, 10.1], "La28": [11.0, 1.62, 10.21], "La29": [0.39, 1.34, 4.95], "La30": [9.75, 6.91, 2.95], "La31": [3.45, 5.32, 0.32], "La33": [8.5, 4.67, 9.49], "La34": [9.62, 2.82, 1.38], "La35": [5.66, 3.14, 12.06], "La36": [1.91, 6.49, 8.82], "La37": [11.71, 10.45, 1.77], "La38": [2.81, 9.99, 3.5], "La39": [11.21, 6.06, 11.36], "La40": [2.54, 2.43, 8.99], "O42": [5.56, 5.01, 1.2], "O43": [2.32, 2.22, 6.13], "O47": [7.59, 4.47, 11.84], "O48": [9.77, 2.92, 8.4], "O51": [7.46, 1.62, 12.25], "O53": [1.66, 9.64, 1.22], "O54": [10.81, 2.5, 6.07], "O55": [3.47, 3.18, 1.19], "O56": [4.44, 3.26, 7.34], "O58": [4.2, 10.07, 6.8], "O61": [10.84, 7.72, 5.23], "O62": [11.37, 5.56, 8.77], "O63": [7.58, 6.61, 2.07], "O64": [3.8, 7.94, 8.88], "O65": [8.87, 6.34, 7.75], "O66": [11.31, 8.43, 11.67], "O67": [5.15, 10.04, 9.39], "O68": [8.1, 8.51, 5.83], "O70": [1.06, 4.43, 1.1], "O71": [12.06, 10.66, 10.27], "O72": [4.58, 8.66, 3.86], "O73": [1.28, 8.91, 9.13], "O74": [6.25, 6.02, 9.84], "O76": [4.37, 10.2, 1.6], "O77": [1.48, 4.29, 7.65], "O79": [3.41, 0.66, 4.22], "O82": [1.66, 10.95, 7.59], "O83": [5.58, 7.84, 11.58], "O84": [8.81, 6.9, 11.08], "O85": [0.15, 10.75, 4.16], "O86": [10.24, 3.89, 10.97], "O88": [2.55, 0.81, 1.77], "O89": [2.74, 10.3, 10.73], "O90": [0.03, 6.61, 3.23], "O91": [1.48, 5.13, 4.83], "O92": [0.63, 7.04, 7.09], "O95": [7.47, 9.72, 0.31], "O97": [3.83, 0.7, 8.24], "O100": [5.61, 2.32, 2.67], "O101": [1.56, 1.87, 11.09], "O102": [4.6, 12.31, -0.38], "O103": [10.74, 8.72, 8.23], "O104": [5.92, 6.41, 4.98], "O105": [2.1, 8.23, 4.9], "O107": [3.57, 4.75, 9.96], "O108": [12.37, 2.13, 8.41], "O109": [5.71, 1.24, 5.9]}}, {"charge": "−1", "unpaired_electrons": 1, "carriers": "bound", "lowest_of_the_charges_tried_at_fermi_levels": "above 4.31 eV and below 4.40 eV", "correction_included_in_hse06_ev": 0.07, "atoms_with_most_spin": [{"atom": "La31", "spin": 0.33, "bonds": "O at 2.32, O at 2.33, O at 2.36, O at 2.64, O at 2.66, O at 3.14 Å"}, {"atom": "La24", "spin": 0.11, "bonds": "O at 2.27, O at 2.29, O at 2.36, O at 2.59, O at 2.63, O at 2.77 Å"}], "other_minima": [{"uncorrected_energy_over_this_in_hse06_ev": 0.34, "unpaired_electrons": 1}], "unpaired_electrons_tried_in_either_method": [1], "starts": {"HSE06": 6, "r²SCAN": 20}, "largest_force_ev_per_angstrom": 0.023, "relaxed_positions_of_atoms_that_moved_over_0.15_angstrom": {"Hf1": [11.94, 10.35, 8.26], "Hf2": [11.56, 3.81, 7.59], "Hf4": [1.01, 9.1, 11.24], "Hf7": [3.79, 0.77, 6.27], "Hf11": [0.66, 7.02, 5.12], "Hf12": [3.11, 9.96, 8.76], "Hf13": [5.12, 4.91, 8.54], "Hf14": [10.7, 6.95, 7.25], "Hf15": [3.17, 11.16, 0.45], "Hf16": [1.46, 2.37, 1.06], "Hf17": [5.75, 8.13, 9.55], "Hf20": [7.23, 5.95, 0.17], "La21": [6.79, 10.09, 7.19], "La22": [9.44, 9.35, 10.49], "La23": [9.86, 9.94, 4.9], "La24": [5.94, 8.66, 2.22], "La25": [4.24, 7.79, 5.91], "La26": [6.37, 0.27, 10.11], "La28": [10.99, 1.61, 10.21], "La29": [0.42, 1.3, 4.98], "La30": [9.73, 6.9, 2.94], "La31": [3.43, 5.43, 0.5], "La33": [8.52, 4.68, 9.49], "La34": [9.61, 2.81, 1.37], "La35": [5.64, 3.14, 12.04], "La36": [1.93, 6.47, 8.85], "La37": [11.69, 10.46, 1.78], "La38": [2.79, 10.0, 3.51], "La39": [11.21, 6.05, 11.36], "La40": [2.54, 2.48, 9.03], "O42": [5.62, 4.93, 1.13], "O43": [2.28, 2.24, 6.2], "O47": [7.62, 4.45, 11.78], "O48": [9.77, 2.91, 8.39], "O51": [7.44, 1.6, 12.25], "O53": [1.62, 9.7, 1.21], "O54": [10.81, 2.49, 6.07], "O55": [3.46, 3.22, 1.22], "O56": [4.44, 3.23, 7.34], "O58": [4.17, 10.12, 6.86], "O61": [10.85, 7.73, 5.25], "O62": [11.33, 5.55, 8.77], "O63": [7.56, 6.59, 2.06], "O64": [3.79, 7.95, 8.85], "O65": [8.86, 6.35, 7.73], "O66": [11.31, 8.43, 11.69], "O67": [5.13, 10.05, 9.41], "O68": [8.12, 8.51, 5.83], "O69": [10.07, 0.02, 8.55], "O70": [1.05, 4.43, 1.12], "O71": [12.04, 10.65, 10.27], "O72": [4.72, 9.04, 4.12], "O73": [1.27, 8.9, 9.14], "O74": [6.29, 6.04, 9.78], "O76": [4.34, 10.14, 1.61], "O77": [1.47, 4.31, 7.68], "O79": [3.28, 0.69, 4.28], "O82": [1.61, 10.94, 7.58], "O83": [5.58, 7.8, 11.55], "O84": [8.82, 6.89, 11.07], "O85": [0.15, 10.74, 4.17], "O86": [10.26, 3.87, 10.97], "O88": [2.59, 0.83, 1.78], "O89": [2.74, 10.28, 10.75], "O90": [-0.01, 6.6, 3.27], "O92": [0.63, 7.02, 7.1], "O95": [7.42, 9.68, 0.35], "O97": [3.75, 0.7, 8.27], "O100": [5.59, 2.28, 2.66], "O101": [1.57, 1.86, 11.1], "O102": [4.61, 12.28, -0.38], "O103": [10.73, 8.7, 8.26], "O105": [2.12, 8.23, 4.9], "O107": [3.6, 4.73, 9.92], "O108": [12.37, 2.15, 8.44], "O109": [5.71, 1.23, 5.89]}}, {"charge": "−2", "unpaired_electrons": 0, "carriers": "bound", "lowest_of_the_charges_tried_at_fermi_levels": "above 4.40 eV", "correction_included_in_hse06_ev": 0.19, "trapped_pairs": [{"what": "a pair of electrons", "mainly_on": [{"atom": "Hf16", "share": 0.18, "bonds": "O at 2.00, O at 2.07, O at 2.12, O at 2.14, O at 2.19, O at 2.27 Å"}]}], "unpaired_electrons_tried_in_either_method": [0], "starts": {"HSE06": 1, "r²SCAN": 29}, "largest_force_ev_per_angstrom": 0.03, "relaxed_positions_of_atoms_that_moved_over_0.15_angstrom": {"Hf1": [11.93, 10.36, 8.26], "Hf2": [11.57, 3.81, 7.62], "Hf4": [0.98, 9.08, 11.25], "Hf8": [0.33, 4.56, 3.11], "Hf10": [3.61, 2.3, 3.12], "Hf11": [0.65, 7.0, 5.14], "Hf12": [3.08, 9.97, 8.78], "Hf13": [5.17, 4.91, 8.51], "Hf14": [10.68, 6.96, 7.24], "Hf15": [3.2, 11.09, 0.47], "Hf16": [1.51, 2.42, 0.92], "Hf17": [5.75, 8.15, 9.55], "Hf20": [7.2, 5.98, 0.18], "La21": [6.8, 10.12, 7.19], "La22": [9.48, 9.31, 10.5], "La23": [9.87, 9.93, 4.88], "La24": [6.02, 8.68, 2.3], "La25": [4.22, 7.81, 5.99], "La26": [6.43, 0.24, 10.13], "La28": [11.03, 1.65, 10.2], "La29": [0.42, 1.31, 5.02], "La30": [9.79, 6.9, 2.84], "La31": [3.33, 5.23, 0.29], "La33": [8.53, 4.74, 9.51], "La34": [9.61, 2.83, 1.38], "La35": [5.65, 3.13, 12.09], "La36": [1.91, 6.44, 8.86], "La38": [2.8, 10.03, 3.57], "La39": [11.39, 5.88, 11.33], "La40": [2.46, 2.57, 9.17], "O42": [5.55, 5.0, 1.21], "O43": [2.27, 2.25, 6.17], "O47": [7.55, 4.47, 11.82], "O48": [9.77, 2.93, 8.4], "O51": [7.46, 1.6, 12.3], "O53": [1.6, 9.61, 1.26], "O56": [4.45, 3.18, 7.31], "O58": [4.17, 10.15, 6.88], "O59": [7.26, 10.4, 3.21], "O61": [10.85, 7.74, 5.23], "O62": [11.24, 5.59, 8.74], "O63": [7.57, 6.61, 2.07], "O65": [8.82, 6.38, 7.68], "O66": [11.3, 8.3, 11.64], "O67": [5.13, 10.08, 9.4], "O68": [8.1, 8.53, 5.77], "O70": [1.18, 4.55, 1.3], "O71": [11.99, 10.6, 10.29], "O72": [4.71, 8.99, 4.14], "O74": [6.3, 6.07, 9.75], "O76": [4.31, 10.0, 1.67], "O77": [1.47, 4.32, 7.67], "O79": [3.32, 0.69, 4.33], "O80": [6.34, 3.27, 9.2], "O82": [1.59, 10.9, 7.54], "O83": [5.59, 7.85, 11.54], "O84": [8.75, 6.91, 11.08], "O86": [10.15, 3.87, 10.98], "O88": [2.6, 0.79, 1.77], "O89": [2.76, 10.18, 10.79], "O90": [0.0, 6.57, 3.29], "O92": [0.63, 7.04, 7.12], "O95": [7.45, 9.68, 0.4], "O97": [3.64, 0.71, 8.33], "O100": [5.59, 2.28, 2.7], "O101": [1.55, 1.55, 11.12], "O102": [4.68, 12.2, -0.3], "O105": [2.14, 8.16, 4.86], "O107": [3.76, 4.71, 9.93], "O108": [12.37, 2.07, 8.36], "O109": [5.74, 1.21, 5.92]}}]}